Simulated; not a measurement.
{"series": "Core levels of the products of the adsorption of SiMe3Cl on bare HfO₂", "what_changes": "its form and face", "about": "These values are gathered from the members' own records, and the series may have further members that aren't given here. A pair of members is compared in the methods that have both. The methods disagree on it if two put it in opposite orders, each by more than any stated margin, and it's otherwise too close to tell if one is within that margin. Signs are counted likewise. A percentage is null where the mean size is within the margin. Agreement between methods doesn't show that they're right.", "quantities": [{"quantity": "Si 2p3/2 binding energy from the clean face's vacuum level, in eV", "methods_and_checks": ["Plane-wave PAW DFT in VASP 6.6.1, as the difference of total energies with and without a core hole, corrected on a surface for the hole's periodic images. Each functional takes the same structure, which r²SCAN+rVV10 in our DFT code relaxed, mostly from a learned potential's proposal. Each element's binding energies are tied to one measured line, so the functionals' agreement on their size shows little, and it's their changes between members that test them. The runs have a frozen core, and on our test molecules r²SCAN's 2p shifts of Al, Si, P and S were on average 6 to 7% larger than all-electron PySCF's, by up to 0.6 eV, and some metals' were off by as large a share or more. A small shift whose initial- and final-state parts nearly cancel can be off by a larger one. A member with unlike atoms of an element gives the sort that its note names. Unless the quantity names an element, that atom can be of another element from one member to the next, as the one that binds comes first. Outside metals each face has its own zero, its vacuum level, so a change of binding energy between faces includes that of their potentials, and spectra wouldn't show it as it stands. Members can differ in their site and coverage, and their own records have the known errors."], "members": [{"member": "bare monoclinic HfO₂(001)", "note": "2p3/2 of Si in C3H9Si, bonded to 3 C, and to O of the surface; its sort is unchecked against measurements", "r²SCAN": 106.18, "HSE06": 106.2, "PBEsol": 106.14}, {"member": "bare amorphous HfO₂", "note": "2p3/2 of Si in C3H9Si, bonded to 3 C, and to O of the surface; its sort is unchecked against measurements", "r²SCAN": 105.96, "HSE06": 106.0, "PBEsol": 105.92}], "agreement": {"margin": 0.1, "all methods": {"on_each_member's_sign": {"agree": 2, "disagree": 0}, "on_each_pair's_order": {"agree": 1, "disagree": 0}}, "HSE06 against r²SCAN": {"on_each_member's_sign": {"agree": 2, "disagree": 0}, "on_each_pair's_order": {"agree": 1, "disagree": 0}, "mean_difference": 0.03, "mean_absolute_difference_as_percent_of_the_mean_size": 0.0, "mean_absolute_difference_in_changes_between_members_as_percent_of_their_mean_size": 9.1}, "PBEsol against r²SCAN": {"on_each_member's_sign": {"agree": 2, "disagree": 0}, "on_each_pair's_order": {"agree": 1, "disagree": 0}, "mean_difference": -0.04, "mean_absolute_difference_as_percent_of_the_mean_size": 0.0, "mean_absolute_difference_in_changes_between_members_as_percent_of_their_mean_size": 0.0}}}, {"quantity": "shift from free SiMe3Cl's Si bonded to 3 C and Cl, in eV", "methods_and_checks": ["Plane-wave PAW DFT in VASP 6.6.1, as the difference of total energies with and without a core hole, corrected on a surface for the hole's periodic images. Each functional takes the same structure, which r²SCAN+rVV10 in our DFT code relaxed, mostly from a learned potential's proposal. Each element's binding energies are tied to one measured line, so the functionals' agreement on their size shows little, and it's their changes between members that test them. The runs have a frozen core, and on our test molecules r²SCAN's 2p shifts of Al, Si, P and S were on average 6 to 7% larger than all-electron PySCF's, by up to 0.6 eV, and some metals' were off by as large a share or more. A small shift whose initial- and final-state parts nearly cancel can be off by a larger one. A member with unlike atoms of an element gives the sort that its note names. Unless the quantity names an element, that atom can be of another element from one member to the next, as the one that binds comes first. Outside metals each face has its own zero, its vacuum level, so a change of binding energy between faces includes that of their potentials, and spectra wouldn't show it as it stands. Members can differ in their site and coverage, and their own records have the known errors."], "members": [{"member": "bare monoclinic HfO₂(001)", "note": "2p3/2 of Si in C3H9Si, bonded to 3 C, and to O of the surface; counted from free SiMe3Cl's Si bonded to 3 C and Cl; its sort is unchecked against measurements", "r²SCAN": -0.73, "HSE06": -0.74, "PBEsol": -0.75}, {"member": "bare amorphous HfO₂", "note": "2p3/2 of Si in C3H9Si, bonded to 3 C, and to O of the surface; counted from free SiMe3Cl's Si bonded to 3 C and Cl; its sort is unchecked against measurements", "r²SCAN": -0.95, "HSE06": -0.95, "PBEsol": -0.97}], "agreement": {"margin": 0.1, "all methods": {"on_each_member's_sign": {"agree": 2, "disagree": 0}, "on_each_pair's_order": {"agree": 1, "disagree": 0}}, "HSE06 against r²SCAN": {"on_each_member's_sign": {"agree": 2, "disagree": 0}, "on_each_pair's_order": {"agree": 1, "disagree": 0}, "mean_difference": -0.005, "mean_absolute_difference_as_percent_of_the_mean_size": 0.6, "mean_absolute_difference_in_changes_between_members_as_percent_of_their_mean_size": 4.5}, "PBEsol against r²SCAN": {"on_each_member's_sign": {"agree": 2, "disagree": 0}, "on_each_pair's_order": {"agree": 1, "disagree": 0}, "mean_difference": -0.02, "mean_absolute_difference_as_percent_of_the_mean_size": 2.4, "mean_absolute_difference_in_changes_between_members_as_percent_of_their_mean_size": 0.0}}}, {"quantity": "Cl 2p3/2 binding energy from the clean face's vacuum level, in eV", "methods_and_checks": ["Plane-wave PAW DFT in VASP 6.6.1, as the difference of total energies with and without a core hole, corrected on a surface for the hole's periodic images. Each functional takes the same structure, which r²SCAN+rVV10 in our DFT code relaxed, mostly from a learned potential's proposal. Each element's binding energies are tied to one measured line, so the functionals' agreement on their size shows little, and it's their changes between members that test them. The runs have a frozen core, and on our test molecules r²SCAN's 2p shifts of Al, Si, P and S were on average 6 to 7% larger than all-electron PySCF's, by up to 0.6 eV, and some metals' were off by as large a share or more. A small shift whose initial- and final-state parts nearly cancel can be off by a larger one. A member with unlike atoms of an element gives the sort that its note names. Unless the quantity names an element, that atom can be of another element from one member to the next, as the one that binds comes first. Outside metals each face has its own zero, its vacuum level, so a change of binding energy between faces includes that of their potentials, and spectra wouldn't show it as it stands. Members can differ in their site and coverage, and their own records have the known errors."], "members": [{"member": "bare monoclinic HfO₂(001)", "note": "2p3/2 of Cl, bonded to 2 Hf of the surface; its sort is unchecked against measurements", "r²SCAN": 204.34, "HSE06": 204.36, "PBEsol": 204.37}, {"member": "bare amorphous HfO₂", "note": "2p3/2 of Cl, bonded to Hf of the surface; its sort is unchecked against measurements", "r²SCAN": 203.57, "HSE06": 203.58, "PBEsol": 203.62}], "agreement": {"margin": 0.1, "all methods": {"on_each_member's_sign": {"agree": 2, "disagree": 0}, "on_each_pair's_order": {"agree": 1, "disagree": 0}}, "HSE06 against r²SCAN": {"on_each_member's_sign": {"agree": 2, "disagree": 0}, "on_each_pair's_order": {"agree": 1, "disagree": 0}, "mean_difference": 0.015, "mean_absolute_difference_as_percent_of_the_mean_size": 0.0, "mean_absolute_difference_in_changes_between_members_as_percent_of_their_mean_size": 1.3}, "PBEsol against r²SCAN": {"on_each_member's_sign": {"agree": 2, "disagree": 0}, "on_each_pair's_order": {"agree": 1, "disagree": 0}, "mean_difference": 0.04, "mean_absolute_difference_as_percent_of_the_mean_size": 0.0, "mean_absolute_difference_in_changes_between_members_as_percent_of_their_mean_size": 2.6}}}, {"quantity": "shift from free SiMe3Cl's Cl bonded to Si, in eV", "methods_and_checks": ["Plane-wave PAW DFT in VASP 6.6.1, as the difference of total energies with and without a core hole, corrected on a surface for the hole's periodic images. Each functional takes the same structure, which r²SCAN+rVV10 in our DFT code relaxed, mostly from a learned potential's proposal. Each element's binding energies are tied to one measured line, so the functionals' agreement on their size shows little, and it's their changes between members that test them. The runs have a frozen core, and on our test molecules r²SCAN's 2p shifts of Al, Si, P and S were on average 6 to 7% larger than all-electron PySCF's, by up to 0.6 eV, and some metals' were off by as large a share or more. A small shift whose initial- and final-state parts nearly cancel can be off by a larger one. A member with unlike atoms of an element gives the sort that its note names. Unless the quantity names an element, that atom can be of another element from one member to the next, as the one that binds comes first. Outside metals each face has its own zero, its vacuum level, so a change of binding energy between faces includes that of their potentials, and spectra wouldn't show it as it stands. Members can differ in their site and coverage, and their own records have the known errors."], "members": [{"member": "bare monoclinic HfO₂(001)", "note": "2p3/2 of Cl, bonded to 2 Hf of the surface; counted from free SiMe3Cl's Cl bonded to Si; its sort is unchecked against measurements", "r²SCAN": -0.98, "HSE06": -0.94, "PBEsol": -0.95}, {"member": "bare amorphous HfO₂", "note": "2p3/2 of Cl, bonded to Hf of the surface; counted from free SiMe3Cl's Cl bonded to Si; its sort is unchecked against measurements", "r²SCAN": -1.75, "HSE06": -1.72, "PBEsol": -1.7}], "agreement": {"margin": 0.1, "all methods": {"on_each_member's_sign": {"agree": 2, "disagree": 0}, "on_each_pair's_order": {"agree": 1, "disagree": 0}}, "HSE06 against r²SCAN": {"on_each_member's_sign": {"agree": 2, "disagree": 0}, "on_each_pair's_order": {"agree": 1, "disagree": 0}, "mean_difference": 0.035, "mean_absolute_difference_as_percent_of_the_mean_size": 2.6, "mean_absolute_difference_in_changes_between_members_as_percent_of_their_mean_size": 1.3}, "PBEsol against r²SCAN": {"on_each_member's_sign": {"agree": 2, "disagree": 0}, "on_each_pair's_order": {"agree": 1, "disagree": 0}, "mean_difference": 0.04, "mean_absolute_difference_as_percent_of_the_mean_size": 2.9, "mean_absolute_difference_in_changes_between_members_as_percent_of_their_mean_size": 2.6}}}, {"quantity": "C 1s binding energy from the clean face's vacuum level, in eV", "methods_and_checks": ["Plane-wave PAW DFT in VASP 6.6.1, as the difference of total energies with and without a core hole, corrected on a surface for the hole's periodic images. Each functional takes the same structure, which r²SCAN+rVV10 in our DFT code relaxed, mostly from a learned potential's proposal. Each element's binding energies are tied to one measured line, so the functionals' agreement on their size shows little, and it's their changes between members that test them. The runs have a frozen core, and on our test molecules r²SCAN's 2p shifts of Al, Si, P and S were on average 6 to 7% larger than all-electron PySCF's, by up to 0.6 eV, and some metals' were off by as large a share or more. A small shift whose initial- and final-state parts nearly cancel can be off by a larger one. A member with unlike atoms of an element gives the sort that its note names. Unless the quantity names an element, that atom can be of another element from one member to the next, as the one that binds comes first. Outside metals each face has its own zero, its vacuum level, so a change of binding energy between faces includes that of their potentials, and spectra wouldn't show it as it stands. Members can differ in their site and coverage, and their own records have the known errors."], "members": [{"member": "bare monoclinic HfO₂(001)", "note": "1s of C in C3H9Si, bonded to 3 H and Si; its sort is unchecked against measurements", "r²SCAN": 289.33, "HSE06": 289.35, "PBEsol": 289.37}, {"member": "bare amorphous HfO₂", "note": "1s of C in C3H9Si, bonded to 3 H and Si; the mean of 2 at 288.99 and 1 at 289.56 in r²SCAN; its sort is unchecked against measurements", "r²SCAN": 289.18, "HSE06": 289.23, "PBEsol": 289.21}], "agreement": {"margin": 0.1, "all methods": {"on_each_member's_sign": {"agree": 2, "disagree": 0}, "on_each_pair's_order": {"agree": 1, "disagree": 0}}, "HSE06 against r²SCAN": {"on_each_member's_sign": {"agree": 2, "disagree": 0}, "on_each_pair's_order": {"agree": 1, "disagree": 0}, "mean_difference": 0.035, "mean_absolute_difference_as_percent_of_the_mean_size": 0.0, "mean_absolute_difference_in_changes_between_members_as_percent_of_their_mean_size": 20.0}, "PBEsol against r²SCAN": {"on_each_member's_sign": {"agree": 2, "disagree": 0}, "on_each_pair's_order": {"agree": 1, "disagree": 0}, "mean_difference": 0.035, "mean_absolute_difference_as_percent_of_the_mean_size": 0.0, "mean_absolute_difference_in_changes_between_members_as_percent_of_their_mean_size": 6.7}}}, {"quantity": "shift from free SiMe3Cl's C bonded to 3 H and Si, in eV", "methods_and_checks": ["Plane-wave PAW DFT in VASP 6.6.1, as the difference of total energies with and without a core hole, corrected on a surface for the hole's periodic images. Each functional takes the same structure, which r²SCAN+rVV10 in our DFT code relaxed, mostly from a learned potential's proposal. Each element's binding energies are tied to one measured line, so the functionals' agreement on their size shows little, and it's their changes between members that test them. The runs have a frozen core, and on our test molecules r²SCAN's 2p shifts of Al, Si, P and S were on average 6 to 7% larger than all-electron PySCF's, by up to 0.6 eV, and some metals' were off by as large a share or more. A small shift whose initial- and final-state parts nearly cancel can be off by a larger one. A member with unlike atoms of an element gives the sort that its note names. Unless the quantity names an element, that atom can be of another element from one member to the next, as the one that binds comes first. Outside metals each face has its own zero, its vacuum level, so a change of binding energy between faces includes that of their potentials, and spectra wouldn't show it as it stands. Members can differ in their site and coverage, and their own records have the known errors."], "members": [{"member": "bare monoclinic HfO₂(001)", "note": "1s of C in C3H9Si, bonded to 3 H and Si; counted from free SiMe3Cl's C bonded to 3 H and Si; its sort is unchecked against measurements", "r²SCAN": -0.82, "HSE06": -0.82, "PBEsol": -0.83}, {"member": "bare amorphous HfO₂", "note": "1s of C in C3H9Si, bonded to 3 H and Si; the mean of 2 at -1.15 and 1 at -0.59 in r²SCAN; counted from free SiMe3Cl's C bonded to 3 H and Si; its sort is unchecked against measurements", "r²SCAN": -0.96, "HSE06": -0.94, "PBEsol": -0.98}], "agreement": {"margin": 0.1, "all methods": {"on_each_member's_sign": {"agree": 2, "disagree": 0}, "on_each_pair's_order": {"agree": 1, "disagree": 0}}, "HSE06 against r²SCAN": {"on_each_member's_sign": {"agree": 2, "disagree": 0}, "on_each_pair's_order": {"agree": 1, "disagree": 0}, "mean_difference": 0.01, "mean_absolute_difference_as_percent_of_the_mean_size": 1.1, "mean_absolute_difference_in_changes_between_members_as_percent_of_their_mean_size": 14.3}, "PBEsol against r²SCAN": {"on_each_member's_sign": {"agree": 2, "disagree": 0}, "on_each_pair's_order": {"agree": 1, "disagree": 0}, "mean_difference": -0.015, "mean_absolute_difference_as_percent_of_the_mean_size": 1.7, "mean_absolute_difference_in_changes_between_members_as_percent_of_their_mean_size": 7.1}}}, {"quantity": "shift from the substrate's own line, of a surface atom that the species has changed, in eV", "methods_and_checks": ["Plane-wave PAW DFT in VASP 6.6.1, as the difference of total energies with and without a core hole, corrected on a surface for the hole's periodic images. Each functional takes the same structure, which r²SCAN+rVV10 in our DFT code relaxed, mostly from a learned potential's proposal. Each element's binding energies are tied to one measured line, so the functionals' agreement on their size shows little, and it's their changes between members that test them. The runs have a frozen core, and on our test molecules r²SCAN's 2p shifts of Al, Si, P and S were on average 6 to 7% larger than all-electron PySCF's, by up to 0.6 eV, and some metals' were off by as large a share or more. A small shift whose initial- and final-state parts nearly cancel can be off by a larger one. A member with unlike atoms of an element gives the sort that its note names. Unless the quantity names an element, that atom can be of another element from one member to the next, as the one that binds comes first. Outside metals each face has its own zero, its vacuum level, so a change of binding energy between faces includes that of their potentials, and spectra wouldn't show it as it stands. Members can differ in their site and coverage, and their own records have the known errors."], "members": [{"member": "bare monoclinic HfO₂(001)", "note": "4f7/2 of surface Hf bonded to 4 O, and to Cl of the species; its sort is unchecked against measurements", "r²SCAN": 0.0, "HSE06": 0.01, "PBEsol": 0.02}, {"member": "bare amorphous HfO₂", "note": "1s of surface O bonded to 2 Hf, and to Si of the species; its sort is unchecked against measurements", "r²SCAN": 0.65, "HSE06": 0.61, "PBEsol": 0.55}], "agreement": {"margin": 0.1, "all methods": {"on_each_member's_sign": {"agree": 1, "disagree": 0, "too_close_to_tell": 1}, "on_each_pair's_order": {"agree": 1, "disagree": 0}}, "HSE06 against r²SCAN": {"on_each_member's_sign": {"agree": 1, "disagree": 0, "too_close_to_tell": 1}, "on_each_pair's_order": {"agree": 1, "disagree": 0}, "mean_difference": -0.015, "mean_absolute_difference_as_percent_of_the_mean_size": 7.7, "mean_absolute_difference_in_changes_between_members_as_percent_of_their_mean_size": 7.7}, "PBEsol against r²SCAN": {"on_each_member's_sign": {"agree": 1, "disagree": 0, "too_close_to_tell": 1}, "on_each_pair's_order": {"agree": 1, "disagree": 0}, "mean_difference": -0.04, "mean_absolute_difference_as_percent_of_the_mean_size": 18.5, "mean_absolute_difference_in_changes_between_members_as_percent_of_their_mean_size": 18.5}}}]}